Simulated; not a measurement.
{"formula": "YFeSi2", "space_group": "P2_1/m", "property": "relaxed structure and formation energy", "method": {"name": "r²SCAN", "program": "dft", "known_error": "On magnetic metals in our tests, it missed measured formation enthalpies by 0.08 eV per atom and volumes by 2% on average. Its competing phases and elements may have used one too. Put on one zero, their energies agreed within 0.13 meV per atom in nine of ten, but about one magnetic run in fifty ended in another state."}, "notes": ["A learned potential took the relaxation's first steps, and DFT finished it. No distortion of lower symmetry was looked for, except any that an order of spins or orbitals brings, so the crystal may be unstable against one.", "The hull is built from a list of measured and predicted phases of these elements, in the same method. Most of those were relaxed by a learned potential and then loosely by DFT, which in a few left the potential's cell as it was.", "In our tests the cohesive energies of 22 transition metals missed by 0.4 eV per atom on average, and a compound carries its elements' errors in proportion.", "The states at the Fermi level are averaged over about 0.1 eV.", "A label such as Si1 counts that element's sites, in the structure's order.", "The formation energy is relative to hcp Y (ferromagnetic in r²SCAN, unlike the real metal; the moments lower that metal by about 40 meV per Y atom), ferromagnetic bcc Fe and diamond Si.", "r²SCAN puts the magnetic metals Cr, Fe and Co too low in energy beside many of their compounds, so one that has been made can seem unstable, most of all where that element is among its competing phases. In our tests, the formation energies of CoSb, Co₂P, Zr₂Co, HfCo₂, FeGe, FeSi and Cr₃Si lay about 0.1 to 0.2 eV per atom above measured ones, but those of Pt's alloys with Cr or Fe (CrPt₃, FePt, FePt₃ and Fe₃Pt) lay about as far below."], "caution": "Some of these results are doubtful; see the notes after them.", "values": {"formation_energy_eV_per_atom": -0.626, "energy_above_hull_meV_per_atom": 0, "cohesive_energy_eV_per_atom": 5.16, "band_gap_eV": 0.0, "states_at_fermi_level_per_eV_per_atom": 0.35, "unenhanced_sommerfeld_coefficient_mJ_per_K2_per_mol_of_atoms": 0.84, "density_g_per_cm3": 5.12, "volume_Å3_per_atom": 16.28, "magnetic_order": "antiferromagnetic", "kind_of_order_is_decided_in_this_method": true, "net_moment_μB_per_formula_unit": 0.0, "dimensions_of_bonding": 3, "is_polar": false, "nearest_neighbours_Å": {"Fe–Si": 2.24, "Y–Si": 2.88}, "neighbours": {"Y": "9 Si at 2.88 to 3.23 Å and 3 Fe (2 at 3.04 and 1 at 3.15 Å) [1 more Si at 3.41 Å]", "Fe": "5 Si at 2.24 to 2.33 Å, 2 Fe at 2.97 Å and 3 Y (2 at 3.04 and 1 at 3.15 Å)", "Si1": "1 Fe at 2.26 Å, 2 Si at 2.49 Å and 6 Y at 2.99 to 3.23 Å", "Si2": "4 Fe (1 at 2.24, 2 at 2.28 and 1 at 2.33 Å), 2 Si at 2.48 Å and 3 Y (1 at 2.88 and 2 at 2.98 Å) [1 more Y at 3.41 Å]"}, "shortest_distances_of_other_pairs_Å": {"Y–Y": 3.77}, "lowest_mixture_of_other_formulas": [{"formula": "YFe2Si2", "space_group": "I4/mmm", "share_of_atoms": 0.417, "formation_energy_eV_per_atom": -0.578, "structure_is_from": "the Materials Project"}, {"formula": "YSi", "space_group": "Cmcm", "share_of_atoms": 0.333, "formation_energy_eV_per_atom": -0.9, "structure_is_from": "the Materials Project"}, {"formula": "FeSi2", "space_group": "Cmce", "share_of_atoms": 0.25, "formation_energy_eV_per_atom": -0.284, "structure_is_from": "the Materials Project"}], "energy_above_that_mixture_meV_per_atom": -14}, "structure": {"cell": {"a": 4.259, "b": 3.958, "c": 7.946, "beta": 103.48}, "sites": [["Y", "2e", 0.1058, 0.25, 0.2076], ["Fe", "2e", 0.3848, 0.25, 0.6109], ["Si", "2e", 0.4558, 0.25, 0.9024], ["Si", "2e", 0.8274, 0.25, 0.505]], "relaxed_in": "r²SCAN", "before_relaxation": {"source": "a calculated one, made by putting other elements into a structure from the Materials Project or the Crystallography Open Database and relaxing it with the learned potential PET-OMat", "space_group": "P2_1/m", "cell": {"a": 4.268, "b": 3.967, "c": 7.927, "beta": 103.7}, "sites": [["Y", "2e", 0.0998, 0.25, 0.204], ["Fe", "2e", 0.3835, 0.25, 0.6075], ["Si", "2e", 0.4548, 0.25, 0.9022], ["Si", "2e", 0.8295, 0.25, 0.506]]}}, "notes_on_the_results": {"notes": ["Learned potentials relaxed some other structures of this formula and put them higher, and DFT didn't calculate them, so one may still be lower. The nearest is in space group Cmcm, and is estimated to lie about 45 meV per atom higher.", "The relaxed crystal is itself among the listed phases, one built by analogy with a form of TbFeSi₂.", "DFT often gives a metal weak moments that the real one lacks, so this one's may not be real.", "In its magnetic order, a distortion shifts atoms by up to 0.01 Å, which is averaged out in the structure that is given."]}, "run_times": {"relaxation_and_ground_state": ["r²SCAN single point, 8 runs: from 5 s (8 atoms, 336 k-points, light settings) to 3.1 min (8 atoms, 700 k-points, spin-polarised) on 4 vCPUs, summing to 5.0 min.", "r²SCAN single point, 18 runs: from 7 s (8 atoms, 320 k-points, spin-polarised, light settings) to 4.9 min (32 atoms, 192 k-points, spin-polarised) on 16 vCPUs, summing to 11 min.", "r²SCAN single point (16 atoms, 168 k-points, spin-polarised, light settings): 3 s on one H100 GPU.", "r²SCAN relaxation, 2 runs (8 atoms): 15 s (320 k-points, 7 steps) and 53 s (270 k-points, spin-polarised, 9 steps) on 16 vCPUs.", "r²SCAN relaxation, 3 runs (spin-polarised): from 5 s (16 atoms, 147 k-points, 7 steps) to 6 s (32 atoms, 75 k-points, 6 steps) on one H100 GPU, summing to 17 s.", "r²SCAN relaxation, 2 runs (8 atoms): 16 s (320 k-points, 6 steps) and 52 s (270 k-points, spin-polarised, 8 steps) on 4 vCPUs (Intel Xeon 6975P-C).", "r²SCAN single point with band energies (32 atoms, 192 k-points, bands at 292 k-points, spin-polarised): 19 s on one H100 GPU.", "Together these used 3.7 vCPU-hours and 39 s of an H100."]}}